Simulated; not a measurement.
{"formula": "Hf2CoPt9", "space_group": "P4/mmm", "property": "altermagnetism and spin splitting", "method": {"name": "r²SCAN", "program": "dft", "known_error": "Its classing of a given order agreed with a second analysis for all 137 antiferromagnets in our tests, so it is as sure as the calculated order and structure."}, "notes": ["In the calculated order, spins are opposed in half of the Co–Co pairs at 3.97 Å and in all at 5.62 Å. The real crystal's pattern can be another.", "The values leave out spin–orbit coupling.", "The remaining notes are on the crystal's structure and ground state.", "r²SCAN puts the magnetic metals Cr, Fe and Co too low in energy beside many of their compounds, so one that has been made can seem unstable, most of all where that element is among its competing phases.", "r²SCAN can give a metal moments that are too large, or that the real one lacks, and can choose the wrong order."], "caution": "The crystal's structure or ground state is in some doubt; see the notes after the results.", "values": {"is_altermagnet": false, "largest_spin_moment_within_a_sphere_μB": 2.44}, "structure": {"cell": {"a": 3.972, "c": 11.854}, "sites": [["Hf", "2g", 0, 0, 0.3264], ["Co", "1a", 0, 0, 0], ["Pt", "1c", 0.5, 0.5, 0], ["Pt", "2e", 0, 0.5, 0.5], ["Pt", "2h", 0.5, 0.5, 0.3314], ["Pt", "4i", 0, 0.5, 0.1618]], "relaxed_in": "r²SCAN", "starting_structure": "a calculated one from the Alexandria database"}, "ground_state": {"method": "r²SCAN", "program": "dft", "energy_above_hull_meV_per_atom": 3, "magnetic_order": "antiferromagnetic"}, "notes_on_the_results": {"notes": ["It isn't an altermagnet, since a translation takes one spin's atoms to the other's, which makes the two spins' bands the same at every k-point. None of the orders that were searched is one.", "The remaining notes are on the crystal's structure and ground state.", "In its magnetic order, a distortion shifts atoms by up to 0.02 Å, which is averaged out in the structure that is given."]}}